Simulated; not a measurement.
{"formula": "MgCdS2", "space_group": "P-4m2", "property": "Seebeck coefficient against doping and temperature", "of": {"carriers": "electrons"}, "method": {"name": "Boltzmann equation at a constant relaxation time, on HSE06's bands with spin–orbit coupling, as our own script fitted them to its levels and r²SCAN's", "program": "The DFT code and BoltzTraP2 26.3.1"}, "notes": ["BoltzTraP2 interpolated the bands from 215 k-points that symmetry leaves distinct, and misses further points near the edges by about 1 meV.", "Each mass is that of one parabolic band with as many electrons and the same conductivity or Seebeck coefficient.", "The values without an axis are for grains of all orientations side by side.", "While one sign of carrier conducts, the coefficient depends on how the relaxation time changes with energy, and not on its length. The second set of values has scattering in proportion to the density of states, which in doped crystals missed measurements by more, nearly always falling short, and sometimes had the wrong sign.", "The highest power factor is sought among the dopings of 10¹⁷ to 10²¹ per cm³ that give the coefficient the carriers' own sign, and leave the Fermi level within 0.5 eV of the gap.", "Doping only moves the Fermi level in the static crystal's bands, which is crude at 10²¹ per cm³. Phonon drag and polarons are left out, and whether the crystal can be so doped or so heated isn't calculated.", "The remaining notes are on the crystal's structure and ground state.", "The gap in r²SCAN is typically 20 to 30% too narrow, by our tests."], "caution": "Some of these results are doubtful; see the notes after them.", "structure": {"cell": {"a": 4.087, "c": 5.743}, "sites": [["Mg", "1a", 0, 0, 0], ["Cd", "1c", 0.5, 0.5, 0.5], ["S", "2g", 0, 0.5, 0.2367]], "relaxed_in": "r²SCAN", "starting_structure": "a calculated one from the Alexandria database"}, "values": {"net_doping_per_cm3": [1e+18, 1e+19, 1e+20, 1e+21], "seebeck_coefficient_microvolt_per_K": {"300 K": [-306, -130, -34, null], "600 K": [-397, -207, -68, null], "900 K": [-451, -258, -98, null]}, "seebeck_coefficient_with_scattering_by_density_of_states_microvolt_per_K": {"300 K": [-257, -94, -17, null], "600 K": [-345, -160, -36, null], "900 K": [-397, -206, -56, null]}, "seebeck_coefficient_by_axis_microvolt_per_K": {"a": {"300 K": [-306, -130, -34, null], "600 K": [-396, -207, -67, null], "900 K": [-451, -257, -98, null]}, "c": {"300 K": [-307, -131, -35, null], "600 K": [-397, -208, -68, null], "900 K": [-452, -258, -99, null]}}, "conductivity_over_relaxation_time_1e18_per_ohm_m_s": {"300 K": [0.12, 1.2, 10, null], "600 K": [0.11, 1.1, 9.8, null], "900 K": [0.11, 1.1, 9.6, null]}, "conductivity_over_relaxation_time_by_axis_1e18_per_ohm_m_s": {"a": {"300 K": [0.12, 1.2, 10, null], "600 K": [0.12, 1.1, 10, null], "900 K": [0.11, 1.1, 9.7, null]}, "c": {"300 K": [0.11, 1.1, 9.7, null], "600 K": [0.11, 1.1, 9.5, null], "900 K": [0.1, 1.0, 9.3, null]}}, "fermi_level_above_the_conduction_band_bottom_eV": {"300 K": [-0.02, 0.06, 0.31, null], "600 K": [-0.11, 0.03, 0.3, null], "900 K": [-0.21, -0.02, 0.28, null]}, "conductivity_mass_in_electron_masses": {"300 K": [0.24, 0.24, 0.28, null], "600 K": [0.25, 0.25, 0.29, null], "900 K": [0.26, 0.26, 0.29, null]}, "seebeck_mass_in_electron_masses": {"300 K": [0.23, 0.23, 0.25, null], "600 K": [0.24, 0.24, 0.25, null], "900 K": [0.24, 0.24, 0.25, null]}, "highest_power_factor_over_relaxation_time_1e10_W_per_m_K2_s": {"300 K": 2.0, "600 K": 5.4, "900 K": 9.7}, "doping_at_that_power_factor_per_cm3": {"300 K": 1e+19, "600 K": 3e+19, "900 K": 5e+19}, "seebeck_coefficient_at_that_power_factor_microvolt_per_K": {"300 K": -130, "600 K": -136, "900 K": -136}, "gap_of_these_bands_eV": 3.12}, "ground_state": {"method": "r²SCAN", "program": "dft", "energy_above_hull_meV_per_atom": 17, "magnetic_order": "none"}, "notes_on_the_results": {"notes": ["The bands are r²SCAN's, corrected by a fit to HSE06's own levels at 63 k-points. Near the edges the fit misses a point that is left out of it by about 2 meV, on average.", "The bands have a gap of 3.12 eV, against a gap of 2.61 eV in r²SCAN with spin–orbit coupling.", "Within 0.3 eV of their bottom, the conduction bands have minima at Γ (one valley).", "A null Seebeck coefficient at one doping is where the Fermi level would lie over 0.5 eV beyond the gap, which wasn't calculated.", "The remaining notes are on the crystal's structure and ground state.", "Learned potentials relaxed some other structures of this formula and put them higher, and DFT didn't calculate them, so one may still be lower."], "on_the_method": {"known_error": "In our only tests with gaps over 1 eV in r²SCAN, on three oxides and TiCoSb, whose gaps reach 2.2 eV, it fell short of all 14 measured coefficients, typically by a third."}}, "run_times": {"this_property": ["r²SCAN+SOC single point with band energies, 3 runs (4 atoms, 96 k-points): from 12 s (bands at 15 k-points) to 22 s (bands at 75 k-points) on 4 vCPUs (AMD EPYC), summing to 52 s.", "r²SCAN+SOC single point with band energies (4 atoms, 96 k-points, bands at 118 k-points): 13 s on 16 vCPUs (AMD EPYC).", "Gaussian-process model of a hybrid's correction to the bands, 3 runs: 1 to 2 s each on 4 vCPUs (AMD EPYC), summing to 5 s.", "HSE06+SOC single point with band energies, 2 runs (4 atoms, 64 k-points, light settings): 53 s (bands at 20 k-points) and 70 s (bands at 28 k-points) on 16 vCPUs (AMD EPYC).", "BoltzTraP2, band interpolation and Boltzmann transport (4 atoms, 10 bands, 215 irreducible k-points): 8 s on 4 vCPUs (AMD EPYC).", "BoltzTraP2, band interpolation and search for valleys (4 atoms, 10 bands, 215 irreducible k-points): 4 s on 4 vCPUs (AMD EPYC).", "Together these used 41 vCPU-minutes."]}}